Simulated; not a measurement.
{"formula": "C9H14O3", "space_group": "P-1", "property": "effective masses", "method": {"name": "r²SCAN+rVV10 without spin–orbit coupling or phonons, as the bare bands' conductivity masses, averaged over each edge's carriers at 300 K", "program": "The DFT code and BoltzTraP2 26.3.1"}, "notes": ["A carrier's mass is the harmonic mean over directions.", "The distance to the next band is the least at one k-point, among the states within 0.1 eV of the edge.", "A density-of-states mass gives the effective density of states at 300 K, and can lie under the conductivity mass where a band isn't parabolic.", "Values are capped at 50 mₑ. A heavier mass is only rough, and the interpolation's noise can make it far too light.", "Coordinates of k are in the reciprocal axes of the conventional cell.", "The remaining notes are on the crystal's structure and ground state.", "In a crystal of molecules, the gap in r²SCAN+rVV10 was typically 35 to 45% narrower than by G₀W₀ in our tests."], "values": {"electron_mass_mₑ": 5.2, "electron_masses_by_direction_mₑ": {"at 9° from the normal to the bc plane": 2.1, "at 9° from b": 11, "normal to the ab plane": "over 50"}, "electron_density_of_states_mass_mₑ": 5.8, "effective_density_of_conduction_states_at_300_K_per_cm3": 3.5e+20, "conduction_bottom_at": "zone-boundary point k = (0.5, 0, 0)", "distance_to_the_next_conduction_band_eV": 0.08, "hole_mass_mₑ": 19, "hole_masses_by_direction_mₑ": {"at 5° from [1−10]": 9.6, "at 4° from [110]": 26, "along c": "over 50"}, "hole_density_of_states_mass_mₑ": 11, "effective_density_of_valence_states_at_300_K_per_cm3": 8.9e+20, "valence_top_at": "near k = (−0.42, 0.55, 0.36)", "distance_to_the_next_valence_band_eV": 0.12}, "structure": {"cell": {"a": 5.824, "b": 5.931, "c": 13.569, "alpha": 91.65, "beta": 90.95, "gamma": 116.86}, "sites": [["C", "2i", 0.0131, 0.2662, 0.1293], ["C", "2i", 0.0545, 0.3033, 0.4127], ["C", "2i", 0.0708, 0.7665, 0.7664], ["C", "2i", 0.1391, 0.2648, 0.3101], ["C", "2i", 0.1807, 0.0268, 0.3068], ["C", "2i", 0.1931, 0.8457, 0.9487], ["C", "2i", 0.2636, 0.3949, 0.1075], ["C", "2i", 0.3902, 0.4977, 0.2888], ["C", "2i", 0.4668, 0.5098, 0.1825], ["H", "2i", 0.0269, 0.4746, 0.414], ["H", "2i", -0.0032, 0.86, 0.3159], ["H", "2i", 0.1189, 0.7978, 0.0225], ["H", "2i", 0.1394, 0.6244, 0.7508], ["H", "2i", 0.2038, 0.3305, 0.4683], ["H", "2i", 0.238, 0.9515, 0.7612], ["H", "2i", 0.2516, 0.0038, 0.2349], ["H", "2i", 0.2774, 0.9856, 0.4431], ["H", "2i", 0.2889, 0.0514, 0.9431], ["H", "2i", 0.3391, 0.7805, 0.9365], ["H", "2i", 0.3178, 0.4168, 0.0309], ["H", "2i", 0.3239, 0.9141, 0.5953], ["H", "2i", 0.3704, 0.6702, 0.3061], ["H", "2i", 0.451, 0.4917, 0.6639], ["O", "2i", 0.1737, 0.9096, 0.5596], ["O", "2i", 0.3046, 0.3789, 0.8391], ["O", "2i", 0.3646, 0.0391, 0.3802]], "relaxed_in": "r²SCAN+rVV10", "starting_structure": "a measured one from the Crystallography Open Database"}, "ground_state": {"method": "r²SCAN+rVV10", "program": "dft", "energy_above_hull_meV_per_atom": 151, "magnetic_order": "none"}, "notes_on_the_results": {"notes": ["Electrons, whose edge lies at the zone-boundary point k = (0.5, 0, 0): 2.07 mₑ at 9° from the normal to the bc plane, 10.8 at 9° from b and 790 normal to the ab plane, with a harmonic mean of 5.20. Their density-of-states mass, with all bands and valleys, is 5.81 mₑ. At the edge's own wavevector, the next band lies 0.25 eV higher. Among the states within 0.1 eV of the edge, that vertical distance falls to about 0.08 eV.", "Holes, whose edge lies at a point near k = (−0.42, 0.55, 0.36): 9.60 mₑ at 5° from [1−10], 25.6 at 4° from [110] and 53 along c, with a harmonic mean of 18.5. Their density-of-states mass, with all bands and valleys, is 10.8 mₑ. At the edge's own wavevector, the next band lies 0.18 eV lower. Among the states within 0.1 eV of the edge, that vertical distance falls to about 0.12 eV.", "The remaining notes are on the crystal's structure and ground state.", "Its volume ends 8% smaller than in the measured structure from which it began. The calculation leaves out thermal and zero-point expansion."], "on_the_method": {"known_error": "We have no test on crystals of molecules or on bands as narrow as its electrons' and holes', whose masses depend strongly on the functional, and whose real carriers often hop as small polarons."}}, "run_times": {"this_property": ["r²SCAN+rVV10 single point with band energies, 5 runs (52 atoms, 24 k-points): from 7 s (bands at 1 k-point) to 37 s (bands at 320 k-points) on 16 vCPUs, summing to 99 s.", "BoltzTraP2, band interpolation and Boltzmann transport (52 atoms, 5 bands, 299 irreducible k-points): 2 s on 4 vCPUs (Intel Xeon).", "Together these used 27 vCPU-minutes."]}}